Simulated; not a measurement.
{"formula": "FeNi", "space_group": "Fd-3m", "property": "relaxed structure and formation energy", "method": {"name": "r²SCAN", "program": "dft", "known_error": "On magnetic metals in our tests, it missed measured formation enthalpies by 0.08 eV per atom and volumes by 2% on average. Its competing phases and elements may have used any of our builds. Put on one zero, their energies agreed within 0.13 meV per atom in nine of ten, but about one magnetic run in fifty ended in another state."}, "notes": ["A learned potential took the relaxation's first steps, and DFT finished it. No distortion of lower symmetry was looked for, except any that an order of spins or orbitals brings, so the crystal may be unstable against one.", "The hull is built from a list of measured and predicted phases of these elements, in the same method. Most of those were relaxed by a learned potential and then loosely by DFT, which in a few left the potential's cell as it was.", "In our tests the cohesive energies of 22 transition metals missed by 0.4 eV per atom on average, and a compound carries its elements' errors in proportion.", "The states at the Fermi level are averaged over about 0.1 eV.", "The formation energy is relative to ferromagnetic bcc Fe and ferromagnetic fcc Ni.", "r²SCAN puts the magnetic metals Cr, Fe and Co too low in energy beside many of their compounds, so one that has been made can seem unstable, most of all where that element is among its competing phases. In our tests, the formation energies of CoSb, Co₂P, Zr₂Co, HfCo₂, FeGe, FeSi and Cr₃Si lay about 0.1 to 0.2 eV per atom above measured ones, but those of Pt's alloys with Cr or Fe (CrPt₃, FePt, FePt₃ and Fe₃Pt) lay about as far below.", "r²SCAN can give a metal moments that are too large, or that the real one lacks, and can choose the wrong order."], "structure": {"origin_choice": 2, "cell": {"a": 5.638}, "sites": [["Fe", "8a", 0.125, 0.125, 0.125], ["Ni", "8b", 0.375, 0.375, 0.375]], "relaxed_in": "r²SCAN", "before_relaxation": {"source": "a calculated one from the Alexandria database", "space_group": "Fd-3m", "origin_choice": 2, "cell": {"a": 5.674}, "sites": [["Fe", "8a", 0.125, 0.125, 0.125], ["Ni", "8b", 0.375, 0.375, 0.375]]}}, "values": {"formation_energy_eV_per_atom": -0.007, "energy_above_hull_meV_per_atom": 98, "cohesive_energy_eV_per_atom": 4.67, "band_gap_eV": 0.0, "states_at_fermi_level_per_eV_per_atom": 0.83, "unenhanced_sommerfeld_coefficient_mJ_per_K2_per_mol_of_atoms": 1.96, "density_g_per_cm3": 8.49, "volume_Å3_per_atom": 11.2, "magnetic_order": "ferromagnetic", "kind_of_order_is_decided_in_this_method": true, "net_moment_μB_per_formula_unit": 3.51, "dimensions_of_bonding": 3, "is_polar": false, "nearest_neighbours_Å": {"Fe–Ni": 2.44}, "neighbours": {"Fe": "10 Ni (4 at 2.44 and 6 at 2.82 Å) and 4 Fe at 2.44 Å", "Ni": "10 Fe (4 at 2.44 and 6 at 2.82 Å) and 4 Ni at 2.44 Å"}, "lowest_mixture_of_other_formulas": [{"formula": "FeNi3", "space_group": "Pm-3m", "share_of_atoms": 0.609, "formation_energy_eV_per_atom": -0.13, "structure_is_from": "the Materials Project"}, {"formula": "Fe8Ni", "space_group": "I4/mmm", "share_of_atoms": 0.391, "formation_energy_eV_per_atom": -0.044, "structure_is_from": "Alexandria"}], "energy_above_that_mixture_meV_per_atom": 90}, "measured": ["Measured on FeNi (tetrataenite, P4/mmm): density 8.275 g/cm³ (calculated from cell).", "Measured on Fe0.5Ni0.5 (alloy, Fm-3m): saturation moment per atom 1.56 μB (single crystal, 300 K, disordered, volume magnetization).", "Measured on Fe0.5Ni0.5 (alloy, Fm-3m): saturation moment per atom 1.69 μB (experimental value quoted from Swartzendruber et al.).", "Measured on FeNi (P4/mmm): volume 11.49 Å³/atom (diffraction)."], "notes_on_the_results": {"notes": ["The crystal lies 98 meV per atom above another structure of this formula, a measured one (COD 9010017) in space group P4/mmm. That structure has a formation energy of −0.105 eV per atom and 11.2 Å³ per atom, and is listed with 2 atoms in its primitive cell. On its own mesh of k-points, that structure's gap is zero in r²SCAN."]}, "run_times": {"relaxation_and_ground_state": ["The learned potential PET-OMat, first guess at the structure, which DFT may not use (4 atoms): 9 s on 4 vCPUs (AMD EPYC).", "r²SCAN single point, 9 runs: from 4 s (4 atoms, 6×6×6 k-mesh, spin-polarised) to 15 s (8 atoms, 512 k-points, spin-polarised, light settings) on 4 vCPUs (Intel Xeon), summing to 77 s.", "r²SCAN single point, 2 runs (spin-polarised): 10 s (16 atoms, 256 k-points, light settings) and 15 s (8 atoms, 1,323 k-points) on 16 vCPUs (Intel Xeon).", "r²SCAN relaxation (4 atoms, 1,024 k-points, spin-polarised, 5 steps): 8 s on 4 vCPUs (Intel Xeon).", "r²SCAN relaxation, 2 runs (spin-polarised): 11 s (8 atoms, 500 k-points, 8 steps) and 12 s (4 atoms, 17×17×17 k-mesh, 5 steps) on 16 vCPUs (Intel Xeon).", "r²SCAN single point with band energies (4 atoms, 17×17×17 k-mesh, bands at 177 k-points, spin-polarised): 22 s on 4 vCPUs (Intel Xeon).", "Together these used 21 vCPU-minutes."]}}